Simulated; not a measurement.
{"formula": "GdFe5", "space_group": "P6/mmm", "property": "relaxed structure and formation energy", "method": {"name": "r²SCAN", "program": "dft", "known_error": "On magnetic metals in our tests, it missed measured formation enthalpies by 0.08 eV per atom and volumes by 2% on average. Its competing phases and elements may have used one too. Put on one zero, their energies agreed within 0.13 meV per atom in nine of ten, but about one magnetic run in fifty ended in another state."}, "notes": ["A learned potential took the relaxation's first steps, and DFT finished it. No distortion of lower symmetry was looked for, except any that an order of spins or orbitals brings, so the crystal may be unstable against one.", "The hull is built from a list of measured and predicted phases of these elements, in the same method. Most of those were relaxed by a learned potential and then loosely by DFT, which in a few left the potential's cell as it was.", "In our tests the cohesive energies of 22 transition metals missed by 0.4 eV per atom on average, and a compound carries its elements' errors in proportion.", "The states at the Fermi level are averaged over about 0.1 eV.", "A label such as Fe1 counts that element's sites, in the structure's order.", "Our list of phases has no other structure of this formula, so none was compared.", "r²SCAN puts the magnetic metals Cr, Fe and Co too low in energy beside many of their compounds, so one that has been made can seem unstable, most of all where that element is among its competing phases. In our tests, the formation energies of CoSb, Co₂P, Zr₂Co, HfCo₂, FeGe, FeSi and Cr₃Si lay about 0.1 to 0.2 eV per atom above measured ones, but those of Pt's alloys with Cr or Fe (CrPt₃, FePt, FePt₃ and Fe₃Pt) lay about as far below.", "r²SCAN can give a metal moments that are too large, or that the real one lacks, and can choose the wrong order."], "values": {"formation_energy_eV_per_atom": 0.004, "energy_above_hull_meV_per_atom": 4, "cohesive_energy_eV_per_atom": 4.55, "band_gap_eV": 0.0, "states_at_fermi_level_per_eV_per_atom": 0.72, "unenhanced_sommerfeld_coefficient_mJ_per_K2_per_mol_of_atoms": 1.7, "density_g_per_cm3": 7.98, "volume_Å3_per_atom": 15.13, "magnetic_order": "ferrimagnetic", "kind_of_order_is_decided_in_this_method": true, "net_moment_μB_per_formula_unit": 5.08, "dimensions_of_bonding": 3, "is_polar": false, "nearest_neighbours_Å": {"Fe–Fe": 2.47, "Gd–Fe": 2.98}, "neighbours": {"Gd": "18 Fe (6 at 2.98 and 12 at 3.24 Å)", "Fe1": "9 Fe (6 at 2.47 and 3 at 2.98 Å) and 3 Gd at 2.98 Å", "Fe2": "8 Fe (4 at 2.47 and 4 at 2.58 Å) and 4 Gd at 3.24 Å [icosahedron]"}, "shortest_distances_of_other_pairs_Å": {"Gd–Gd": 3.93}, "lowest_mixture_of_other_formulas": [{"formula": "Fe", "share_of_atoms": 0.833}, {"formula": "Gd", "share_of_atoms": 0.167}], "energy_above_that_mixture_meV_per_atom": 4}, "measured": ["Measured: saturation moment per atom 0.833 μB (hexagonal).", "Measured: volume 14.36 Å³/atom (diffraction)."], "structure": {"cell": {"a": 5.166, "c": 3.928}, "sites": [["Gd", "1a", 0, 0, 0], ["Fe", "2c", "1/3", "2/3", 0], ["Fe", "3g", 0.5, 0, 0.5]], "relaxed_in": "r²SCAN", "before_relaxation": {"source": "a calculated one from the Materials Project", "space_group": "P6/mmm", "cell": {"a": 5.167, "c": 3.917}, "sites": [["Gd", "1a", 0, 0, 0], ["Fe", "2c", "1/3", "2/3", 0], ["Fe", "3g", 0.5, 0, 0.5]]}}, "notes_on_the_results": {"notes": ["The formation energy is relative to ferromagnetic hcp Gd and ferromagnetic bcc Fe.", "The relaxed crystal is itself among the listed phases, one from the Materials Project, and the Materials Project or the COD lists a sample in its space group."]}, "run_times": {"relaxation_and_ground_state": ["r²SCAN single point, 21 runs (spin-polarised): from 4 s (6 atoms, 150 k-points) to 4.3 min (12 atoms, 320 k-points, light settings) on 4 vCPUs, summing to 10 min.", "r²SCAN relaxation, 5 runs (6 atoms, spin-polarised): from 11 s (490 k-points, 4 steps) to 57 s (490 k-points, 8 steps) on 4 vCPUs, summing to 2.6 min.", "r²SCAN single point, 2 runs (6 atoms, 640 k-points, spin-polarised, light settings): 27 to 45 s each on 4 vCPUs.", "r²SCAN single point with band energies (6 atoms, 1,300 k-points, bands at 213 k-points, spin-polarised): 17 s on 4 vCPUs (AMD EPYC 9R45).", "Together these used 56 vCPU-minutes."]}}